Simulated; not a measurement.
{"formula": "C28H18N4O2", "space_group": "P-1", "property": "electric field gradients and quadrupole couplings", "method": {"name": "r²SCAN+rVV10", "program": "dft", "known_error": "In our tests on 74 crystals, 83 quadrupole couplings of various elements lay typically 10% from the measured ones, and within 25% four times in five, though small ones can be far off."}, "notes": ["The gradients are for atoms at rest. Vzz is the tensor's principal value of largest size. A coupling is the size of eQVzz/h, for the isotope's tabulated quadrupole moment Q (Stone, IAEA, INDC(NDS)-0833, 2021). A site's number counts its element's sites in the structure's order.", "Our tests had no ²H, and no ¹⁴N in a molecule. Where water or a CH₃, NH₃ or NH₄ group turns, a measured coupling is an average, and can be far smaller."], "caution": "The crystal's structure or ground state is in some doubt; see the notes after the results.", "structure": {"cell": {"a": 6.43, "b": 9.86, "c": 9.654, "alpha": 111.17, "beta": 97.14, "gamma": 106.05}, "sites": [["C", "2i", 0.0301, 0.1584, 0.0618], ["C", "2i", 0.0429, 0.3178, 0.1102], ["C", "2i", 0.1233, 0.9426, 0.8936], ["C", "2i", 0.1494, 0.0992, 0.9579], ["C", "2i", 0.149, 0.7407, 0.6544], ["C", "2i", 0.1979, 0.5895, 0.1708], ["C", "2i", 0.2248, 0.4435, 0.1373], ["C", "2i", 0.2456, 0.8859, 0.78], ["C", "2i", 0.2278, 0.177, 0.5636], ["C", "2i", 0.265, 0.687, 0.5484], ["C", "2i", 0.444, 0.4404, 0.1372], ["C", "2i", 0.4215, 0.0734, 0.3174], ["C", "2i", 0.4616, 0.9774, 0.7903], ["C", "2i", 0.4814, 0.7795, 0.5617], ["H", "2i", -0.0243, 0.6723, 0.6356], ["H", "2i", 0.1099, 0.6583, 0.8754], ["H", "2i", 0.0892, 0.1249, 0.4614], ["H", "2i", 0.1875, 0.5761, 0.4508], ["H", "2i", 0.1776, 0.2466, 0.6606], ["H", "2i", 0.2548, 0.176, 0.9179], ["H", "2i", 0.2733, 0.0862, 0.5854], ["H", "2i", 0.2569, -0.0031, 0.3055], ["H", "2i", 0.4578, 0.9093, 0.1151], ["O", "2i", 0.4174, 0.2817, 0.5477], ["N", "2i", 0.1692, 0.7062, 0.1979], ["N", "2i", 0.376, 0.5596, 0.8625]], "relaxed_in": "r²SCAN+rVV10", "starting_structure": "a measured one from the Crystallography Open Database"}, "values": {"sites": {"C1": {"Vzz_1e21_V_per_m2": 2.29, "asymmetry": 0.45}, "C2": {"Vzz_1e21_V_per_m2": 4.66, "asymmetry": 0.29}, "C3": {"Vzz_1e21_V_per_m2": 2.78, "asymmetry": 0.25}, "C4": {"Vzz_1e21_V_per_m2": 2.85, "asymmetry": 0.07}, "C5": {"Vzz_1e21_V_per_m2": 2.79, "asymmetry": 0.22}, "C6": {"Vzz_1e21_V_per_m2": -3.24, "asymmetry": 0.03}, "C7": {"Vzz_1e21_V_per_m2": 1.67, "asymmetry": 0.11}, "C8": {"Vzz_1e21_V_per_m2": 1.86, "asymmetry": 0.6}, "C9": {"Vzz_1e21_V_per_m2": 4.63, "asymmetry": 0.1}, "C10": {"Vzz_1e21_V_per_m2": 2.1, "asymmetry": 0.31}, "C11": {"Vzz_1e21_V_per_m2": -3.35, "asymmetry": 0.06}, "C12": {"Vzz_1e21_V_per_m2": 2.31, "asymmetry": 0.23}, "C13": {"Vzz_1e21_V_per_m2": 2.98, "asymmetry": 0.1}, "C14": {"Vzz_1e21_V_per_m2": -3.62, "asymmetry": 0.05}, "H1": {"Vzz_1e21_V_per_m2": 2.88, "asymmetry": 0.07, "isotope": "2H", "quadrupole_coupling_size_MHz": 0.199, "highest_NQR_line_MHz": 0.152}, "H2": {"Vzz_1e21_V_per_m2": 2.57, "asymmetry": 0.06, "isotope": "2H", "quadrupole_coupling_size_MHz": 0.177, "highest_NQR_line_MHz": 0.136}, "H3": {"Vzz_1e21_V_per_m2": 2.71, "asymmetry": 0.09, "isotope": "2H", "quadrupole_coupling_size_MHz": 0.187, "highest_NQR_line_MHz": 0.144}, "H4": {"Vzz_1e21_V_per_m2": 2.96, "asymmetry": 0.07, "isotope": "2H", "quadrupole_coupling_size_MHz": 0.205, "highest_NQR_line_MHz": 0.157}, "H5": {"Vzz_1e21_V_per_m2": 2.72, "asymmetry": 0.08, "isotope": "2H", "quadrupole_coupling_size_MHz": 0.188, "highest_NQR_line_MHz": 0.145}, "H6": {"Vzz_1e21_V_per_m2": 2.85, "asymmetry": 0.08, "isotope": "2H", "quadrupole_coupling_size_MHz": 0.197, "highest_NQR_line_MHz": 0.152}, "H7": {"Vzz_1e21_V_per_m2": 2.65, "asymmetry": 0.09, "isotope": "2H", "quadrupole_coupling_size_MHz": 0.183, "highest_NQR_line_MHz": 0.142}, "H8": {"Vzz_1e21_V_per_m2": 2.9, "asymmetry": 0.08, "isotope": "2H", "quadrupole_coupling_size_MHz": 0.201, "highest_NQR_line_MHz": 0.154}, "H9": {"Vzz_1e21_V_per_m2": 2.85, "asymmetry": 0.06, "isotope": "2H", "quadrupole_coupling_size_MHz": 0.197, "highest_NQR_line_MHz": 0.151}, "O": {"Vzz_1e21_V_per_m2": 17.2, "asymmetry": 0.71, "isotope": "17O", "quadrupole_coupling_size_MHz": 10.7, "highest_NQR_line_MHz": 2.96}, "N1": {"Vzz_1e21_V_per_m2": -7.95, "asymmetry": 0.24, "Vzz_axis": "towards a neighbouring C", "isotope": "14N", "quadrupole_coupling_size_MHz": 3.93, "highest_NQR_line_MHz": 3.18}, "N2": {"Vzz_1e21_V_per_m2": -7.9, "asymmetry": 0.23, "Vzz_axis": "along a (towards a neighbouring C)", "isotope": "14N", "quadrupole_coupling_size_MHz": 3.9, "highest_NQR_line_MHz": 3.15}}}, "ground_state": {"method": "r²SCAN+rVV10", "program": "dft", "energy_above_hull_meV_per_atom": 307, "magnetic_order": "none"}, "notes_on_the_results": {"notes": ["By Löwdin's projections, N1's p orbital along the axis of Vzz holds 1.49 electrons, and the two across it 1.10 each on average; N2's p orbital along the axis of Vzz holds 1.49 electrons, and the two across it 1.11 each on average. These counts move charge from anions to cations, so they compare only between sites with like neighbours, and to about 0.03 electron. In our tests such counts followed large changes of a gradient, but not always those of about 10%.", "The remaining notes are on the crystal's structure and ground state.", "Its volume ends 8% smaller and its cell's c ends 7% shorter than in the measured structure from which it began. The calculation leaves out thermal and zero-point expansion.", "In our tests on crystals of molecules, so narrow a gap in r²SCAN+rVV10 was typically 25 to 40% narrower than HSE06's, which may itself be too narrow."]}, "run_times": {"this_property": ["r²SCAN+rVV10 single point with electric field gradients (52 atoms, 96 k-points): 25 s on 16 vCPUs (AMD EPYC).", "r²SCAN+rVV10 single point (52 atoms, 96 k-points): 38 s on 16 vCPUs (AMD EPYC).", "Together these used 17 vCPU-minutes."]}}